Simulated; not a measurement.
{"formula": "Sc2IrGe2", "space_group": "C2/m", "property": "electric field gradients and quadrupole couplings", "method": {"name": "r²SCAN", "program": "dft", "known_error": "These runs use's own PAW data, which differ from the ground state's."}, "notes": ["The gradients are for atoms at rest. Vzz is the tensor's principal value of largest size. A coupling is the size of eQVzz/h, for the isotope's tabulated quadrupole moment Q (Stone, IAEA, INDC(NDS)-0833, 2021). A site's number counts its element's sites in the structure's order.", "Spin–orbit coupling is left out, which can move the gradients at and beside Ir. In our tests it moved some heavy elements' by next to nothing, and Bi's in Bi₂Se₃ by over half."], "caution": "Some of these results are doubtful; see the notes after them.", "values": {"sites": {"Sc1": {"Vzz_1e21_V_per_m2": -3.13, "asymmetry": 0.45, "isotope": "45Sc", "quadrupole_coupling_size_MHz": 16.7, "highest_NQR_line_MHz": 3.49}, "Sc2": {"Vzz_1e21_V_per_m2": 1.49, "asymmetry": 0.5, "isotope": "45Sc", "quadrupole_coupling_size_MHz": 7.9, "highest_NQR_line_MHz": 1.65}, "Ir": {"Vzz_1e21_V_per_m2": 21.8, "asymmetry": 0.31, "Vzz_axis": "towards a neighbouring Ge", "isotope": "191Ir", "quadrupole_coupling_size_MHz": 430, "highest_NQR_line_MHz": 218}, "Ge1": {"Vzz_1e21_V_per_m2": 8.59, "asymmetry": 0.95, "isotope": "73Ge", "quadrupole_coupling_size_MHz": 40.7, "highest_NQR_line_MHz": 6.27}, "Ge2": {"Vzz_1e21_V_per_m2": 7.95, "asymmetry": 0.26, "isotope": "73Ge", "quadrupole_coupling_size_MHz": 37.7, "highest_NQR_line_MHz": 6.24}}}, "structure": {"cell": {"a": 9.974, "b": 4.133, "c": 9.781, "beta": 115.97}, "sites": [["Sc", "4i", 0.0056, 0, 0.3279], ["Sc", "4i", 0.1855, 0, 0.1189], ["Ir", "4i", 0.275, 0, 0.6681], ["Ge", "4i", 0.357, 0, 0.4475], ["Ge", "4i", 0.4705, 0, 0.113]], "relaxed_in": "r²SCAN", "starting_structure": "a calculated one, made by putting other elements into a structure from the Materials Project or the Crystallography Open Database and relaxing it with the learned potential PET-OMat"}, "ground_state": {"method": "r²SCAN", "program": "dft", "energy_above_hull_meV_per_atom": 25, "magnetic_order": "none"}, "notes_on_the_results": {"notes": ["By Löwdin's projections in the DFT code, Ir's d orbitals hold 8.13 electrons, and dxy + dx²−y² − (dxz + dyz)/2 − dz² is −0.03, with z along the axis of Vzz. These counts move charge from anions to cations, so they compare only between sites with like neighbours, and to about 0.03 electron. A positive imbalance makes Vzz more positive, but uneven p orbitals, which aren't counted, often outweigh it.", "The gradient at Ir is less sure than the known error says.", "At Sc1, Sc2, Ge1 and Ge2, a coarser mesh of k-points may change the gradient by up to a quarter, or by 0.04 × 10²¹ V/m² where it is small.", "Where the asymmetry is near 1, Vzz's sign and axis say little.", "The remaining notes are on the crystal's structure and ground state.", "Another structure of this formula, one from OQMD in space group P4/mbm, lies 16 meV per atom below the crystal."]}, "run_times": {"this_property": ["r²SCAN single point with electric field gradients (10 atoms, 2,304 k-points): 49 s on 16 vCPUs (Intel Xeon).", "r²SCAN single point with electric field gradients on a coarser k-mesh as a check (10 atoms, 1,024 k-points): 85 s on 4 vCPUs (Intel Xeon).", "r²SCAN single point (10 atoms, 540 k-points): 17 s on 16 vCPUs (AMD EPYC).", "Together these used 23 vCPU-minutes."]}}